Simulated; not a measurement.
{"formula": "CaSc3(BO3)4", "space_group": "R32", "property": "relaxed structure and formation energy", "method": {"name": "r²SCAN", "program": "dft", "known_error": "On oxides and halides in our tests, it missed measured formation enthalpies by 0.07 eV per atom and volumes by 1% on average. Its competing phases and elements may have used any of our builds. Put on one zero, their energies agreed within 0.13 meV per atom in nine of ten, but about one magnetic run in fifty ended in another state."}, "notes": ["A learned potential took the relaxation's first steps, and DFT finished it. No distortion of lower symmetry was looked for, except any that an order of spins or orbitals brings, so the crystal may be unstable against one.", "The hull is built from a list of measured and predicted phases of these elements, in the same method. Most of those were relaxed by a learned potential and then loosely by DFT, which in a few left the potential's cell as it was.", "In our tests the cohesive energies of 22 transition metals missed by 0.4 eV per atom on average, and a compound carries its elements' errors in proportion.", "The states at the Fermi level are averaged over about 0.1 eV.", "A label such as B1 counts that element's sites, in the structure's order.", "Our list of phases has no other structure of this formula, so none was compared.", "Without a U, r²SCAN can turn an insulating oxide or halide with moments into a metal.", "r²SCAN can give a metal moments that are too large, or that the real one lacks, and can choose the wrong order."], "caution": "Some of these results are doubtful; see the notes after them.", "values": {"formation_energy_eV_per_atom": -3.094, "energy_above_hull_meV_per_atom": 54, "cohesive_energy_eV_per_atom": 6.74, "band_gap_eV": 0.0, "states_at_fermi_level_per_eV_per_atom": 0.35, "unenhanced_sommerfeld_coefficient_mJ_per_K2_per_mol_of_atoms": 0.82, "density_g_per_cm3": 3.09, "volume_Å3_per_atom": 11.01, "magnetic_order": "ferromagnetic", "kind_of_order_is_decided_in_this_method": false, "net_moment_μB_per_formula_unit": 1.0, "dimensions_of_bonding": 3, "is_polar": false, "nearest_neighbours_Å": {"B–O": 1.37, "Sc–O": 2.05, "Ca–O": 2.46}, "neighbours": {"Ca": "6 O at 2.46 Å [distorted CaO₆ trigonal prism; 6 more O at 3.25 Å]", "Sc": "6 O (2 at 2.05, 2 at 2.12 and 2 at 2.13 Å) [ScO₆ octahedron, angles 77 to 101°]", "B1 and B2": "3 O at 1.37 to 1.38 Å", "O1 and O2": "1 B at 1.37 to 1.38 Å and 2 Sc at 2.12 to 2.13 Å", "O3": "1 B at 1.37 Å, 1 Sc at 2.05 Å (B–O–Sc 132°) and 1 Ca at 2.46 Å"}, "shortest_distances_of_other_pairs_Å": {"Sc–Sc": 3.33, "Ca–Sc": 3.9}, "lowest_mixture_of_other_formulas": [{"formula": "ScBO3", "space_group": "R-3c", "share_of_atoms": 0.625, "formation_energy_eV_per_atom": -3.273, "structure_is_from": "the Materials Project"}, {"formula": "CaB2O4", "space_group": "Pccn", "share_of_atoms": 0.175, "formation_energy_eV_per_atom": -2.935, "structure_is_from": "the Materials Project"}, {"formula": "CaScO(BO3)", "space_group": "Pnma", "share_of_atoms": 0.175, "formation_energy_eV_per_atom": -3.36}, {"formula": "O2", "space_group": "C2/m", "share_of_atoms": 0.025, "formation_energy_eV_per_atom": -0.028, "structure_is_from": "the Materials Project"}], "energy_above_that_mixture_meV_per_atom": 54}, "structure": {"cell": {"a": 9.787, "c": 7.964}, "sites": [["Ca", "3a", 0, 0, 0], ["Sc", "9d", 0.5478, 0, 0], ["B", "3b", 0, 0, 0.5], ["B", "9e", 0.4501, 0, 0.5], ["O", "9e", 0.5906, 0, 0.5], ["O", "9e", 0.86, 0, 0.5], ["O", "18f", 0.0199, 0.2119, 0.1825]], "relaxed_in": "r²SCAN", "before_relaxation": {"source": "a calculated one from the Alexandria database", "space_group": "R32", "cell": {"a": 9.862, "c": 8.062}, "sites": [["Ca", "3a", 0, 0, 0], ["Sc", "9d", 0.5475, 0, 0], ["B", "3b", 0, 0, 0.5], ["B", "9e", 0.4503, 0, 0.5], ["O", "9e", 0.5909, 0, 0.5], ["O", "9e", 0.86, 0, 0.5], ["O", "18f", 0.0196, 0.2117, 0.1832]]}}, "notes_on_the_results": {"notes": ["Through its 6 O, Ca shares corners with 6 Sc and 6 B. Through its 6 O, Sc shares edges with 2 Sc, and corners with 2 Ca and 6 B. Through its 3 O, B1 shares corners with 6 Sc. Through its 3 O, B2 shares corners with 2 Ca and 4 Sc.", "The formation energy is relative to fcc Ca, hcp Sc (ferromagnetic in r²SCAN, unlike the real metal; the moments lower that metal by about 40 meV per Sc atom), α-rhombohedral B and O₂ molecules.", "The magnetic order is undecided, since the lowest states are too close to rank with confidence.", "Its Fermi level lies about 0.2 eV below a gap of about 5.0 eV, with 1 hole between them for every 20 atoms. A functional without exact exchange, or a high symmetry, can spread out a carrier that the real crystal traps."]}, "run_times": {"relaxation_and_ground_state": ["The learned potential PET-MAD, first guess at the structure, which DFT may not use (20 atoms): 18 s on 4 vCPUs (AMD EPYC).", "r²SCAN single point, 2 runs (20 atoms): 20 s (180 k-points, light settings) and 24 s (54 k-points, spin-polarised) on 4 vCPUs (AMD EPYC).", "r²SCAN single point, 4 runs (20 atoms): from 10 s (180 k-points, spin-polarised, light settings) to 21 s (448 k-points, spin-polarised) on 16 vCPUs (AMD EPYC), summing to 55 s.", "r²SCAN relaxation, 2 runs (20 atoms, 176 k-points): 12 s (4 steps) and 26 s (spin-polarised, 5 steps) on 16 vCPUs (AMD EPYC).", "r²SCAN single point, 8 runs: from 10 s (20 atoms, 180 k-points, spin-polarised, light settings) to 23 s (40 atoms, 80 k-points, spin-polarised, light settings) on 16 vCPUs (AMD EPYC), summing to 1.9 min.", "r²SCAN single point with band energies, 2 runs (20 atoms, 448 k-points, spin-polarised): 24 s (bands at 9 k-points) and 48 s (bands at 164 k-points) on 16 vCPUs (AMD EPYC).", "Together these used 79 vCPU-minutes."]}}